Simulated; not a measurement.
{"formula": "ScV5Si5", "space_group": "C2/m", "property": "orbital make-up of the electronic states", "method": {"name": "r²SCAN, with Löwdin's projections of the states", "program": "our DFT code", "known_error": "In our tests on 61 crystals, our DFT code and VASP agreed within 0.05 eV on a centre and 1 point on a share nine times in ten, but another choice of orbitals often changes a share by 10 to 60% of itself, and typically moves a centre by 0.1 eV, or by 0.3 for an early metal's d and 0.7 for a metal's p."}, "notes": ["Our DFT code projects the states on free atoms' orbitals, made orthogonal by Löwdin's method, and our own script averages over energy, so counts and shares are approximate.", "A shell's centre is the mean energy of the middle 80% of its filled states, over all its element's atoms, and its marks are the means around their 10% and 90% points. Its count includes its share of the bonds, so a formally empty shell has one too.", "Energies are from the Fermi level, and states are counted down to −17 eV. A shell may have gaps between its marks, so its centre is a mean and needn't be a level. Weight in a distant band can pull a mark far out, and the centre too.", "Densities of states are of both spins, and are converged to about 5%, except beside narrow peaks and in dips. Those at the Fermi level are averaged over about 0.1 eV, so beside a steep edge they take in its tail.", "The rest of the states lies in shells that aren't named, such as most elements' outer s, or in no orbital, as between the atoms. Most metals' empty p shells aren't projected on, so their neighbours' counts and shares take in part of that weight.", "The d shell of Sc is wide enough to take in part of the neighbours' states, so its weight in the filled states and at the Fermi level can be too high.", "The remaining notes are on the crystal's structure and ground state.", "r²SCAN can give a metal moments that are too large, or that the real one lacks, and can choose the wrong order."], "values": {"filled_shells": {"Sc 3d": {"electrons_per_atom": 2.1, "centre_eV": -2.31, "lower_mark_eV": -6.6, "upper_mark_eV": -0.5}, "V 3d": {"electrons_per_atom": 4.1, "centre_eV": -1.93, "lower_mark_eV": -4.8, "upper_mark_eV": -0.4}, "Si 3p": {"electrons_per_atom": 3.0, "centre_eV": -3.72, "lower_mark_eV": -7.5, "upper_mark_eV": -1.7}}, "states_at_the_fermi_level_per_eV_per_atom": 0.53, "mean_states_per_eV_per_atom_in_ranges_from_the_fermi_level": {"−1.5 to 0 eV": 0.63, "−0.3 to 0 eV": 0.48, "0 to 0.3 eV": 0.56, "0 to 1.5 eV": 0.72}, "shares_at_the_fermi_level_percent": {"V 3d": 85, "Sc 3d": 6, "Si 3p": 5, "the rest": 5}, "states_at_the_fermi_level_per_eV_per_atom_of_its_element": {"Sc 3d": 0.32, "V 3d": 0.99, "Si 3p": 0.053}}, "structure": {"cell": {"a": 17.798, "b": 4.902, "c": 7.598, "beta": 115.29}, "sites": [["Sc", "4i", 0.1425, 0, 0.256], ["V", "4i", 0.0641, 0, 0.8094], ["V", "4i", 0.3577, 0, 0.9796], ["V", "4i", 0.4377, 0, 0.6816], ["V", "8j", 0.1888, 0.2513, 0.6887], ["Si", "4g", 0, 0.2544, 0], ["Si", "4i", 0.0631, 0, 0.4807], ["Si", "4i", 0.2155, 0, 0.0069], ["Si", "4i", 0.2886, 0, 0.5897], ["Si", "4i", 0.4358, 0, 0.3489]], "relaxed_in": "r²SCAN", "starting_structure": "a calculated one from the Materials Project"}, "ground_state": {"method": "r²SCAN", "program": "our DFT code", "energy_above_hull_meV_per_atom": 20, "magnetic_order": "antiferromagnetic"}, "notes_on_the_results": {"notes": ["Within 1.5 eV of the Fermi level the density of states, per eV and atom and averaged over about 0.1 eV, is highest (1.00) at the lower end of that range. Within 1.5 eV of the Fermi level it is lowest (0.46) at −0.10 eV."]}, "run_times": {"this_property": ["Our DFT code, r²SCAN single point with density of states (44 atoms, 8×8×8 k-mesh, 14×14×14 k-mesh for the density of states, spin-polarised): 13 min on 32 vCPUs (AMD EPYC)."]}}